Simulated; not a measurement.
{"formula": "LaSb", "space_group": "Fm-3m", "property": "surface energy and work function", "of": {"face": "(1 0 0)", "termination": "LaSb, with LaSb at 3.27 Å beneath it as cut"}, "method": {"name": "r²SCAN+rVV10 on a slab", "program": "dft", "known_error": "In our r²SCAN tests, work functions were 0.2 eV too low on average and up to 0.7 (37 faces of 16 crystals), and five elements' mean surface energies within 21% of measurement; compounds' are untested."}, "notes": ["The surface stress is rough: in our test on one face of a metal, it went from 0.8 to 1.9 N/m with the mesh and the thickness.", "The cut breaks 9.4 La–Sb (3.27 Å) bonds per nm², for the two new faces together.", "The slab is bare and stoichiometric. A learned potential (PET-OMat) chose its cut and starting positions, from which r²SCAN+rVV10 relaxed it. A reconstruction may have been missed, and no other thickness was tried.", "The values leave out spin–orbit coupling."], "values": {"surface_energy_J_per_m2": 0.68, "work_function_eV": 3.92, "tensile_surface_stress_averaged_over_directions_N_per_m": 0.8, "outer_atoms_move_out_from_slab_middle_A": {"La": -0.09, "Sb": 0.03}}, "structure": {"cell": {"a": 6.532}, "sites": [["La", "4a", 0, 0, 0], ["Sb", "4b", 0.5, 0.5, 0.5]], "relaxed_in": "r²SCAN+rVV10", "starting_structure": "a measured one from the Crystallography Open Database", "slab": {"atoms": 10, "thickness_A": 16.3, "surface_cell": {"a": 4.62, "b": 4.62, "gamma": 90.0}}}, "ground_state": {"method": "r²SCAN+rVV10", "program": "dft", "energy_above_hull_meV_per_atom": 0, "magnetic_order": "none"}, "notes_on_the_results": {"notes": ["The remaining notes are on the crystal's structure and ground state.", "Spin–orbit coupling takes the ground state's density of states at the Fermi level from 0.07 to 0.10 per eV per atom."]}, "run_times": {"this_property": ["The learned potential PET-OMat, first guess at the structure, which DFT may not use (2 atoms): 10 s on 4 vCPUs (AMD EPYC).", "The learned potential PET-OMat, screening and relaxations of candidate slabs, 3 runs (at most 112 atoms): from 17 s (1 face) to 32 s (8 faces) on 16 vCPUs, summing to 69 s.", "r²SCAN+rVV10 relaxation in a fixed cell, 5 runs (cell with vacuum): from 12 s (10 atoms, 64 k-points, 4 steps) to 40 s (28 atoms, 24 k-points, 4 steps) on 16 vCPUs (AMD EPYC), summing to 2.0 min.", "r²SCAN+rVV10 single point, 5 runs: from 23 s (2 atoms, 2,880 k-points) to 57 s (4 atoms, 1,566 k-points) on 4 vCPUs (AMD EPYC), summing to 3.4 min.", "r²SCAN+rVV10 single point, 4 runs (cell with vacuum): from 24 s (16 atoms, 84 k-points) to 51 s (28 atoms, 54 k-points) on 16 vCPUs (AMD EPYC), summing to 2.1 min.", "r²SCAN+rVV10 single point with band energies, 2 runs (cell with vacuum): 41 s (16 atoms, 84 k-points, bands at 22 k-points) and 71 s (28 atoms, 54 k-points, bands at 14 k-points) on 16 vCPUs (AMD EPYC).", "Together these used 2.1 vCPU-hours.", "These runs were for 5 cuts of its faces together."]}}